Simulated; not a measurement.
{"formula": "LaRu4Sb12", "space_group": "Im-3", "property": "the elastic constants, and the bulk, shear and Young's moduli", "method": {"name": "small strains, starting from the crystal as relaxed in vdW-DF-cx", "program": "VASP 6.6.1", "run_in": "vdW-DF-cx", "as_run": ["VASP strained the relaxed crystal, in vdW-DF-cx."], "in_general": "The cell is strained slightly along each independent direction, its atoms are relaxed, and the elastic constants are read from the stresses, in the ground state's own method and magnetic order. The moduli are Hill's means for a dense polycrystal at 0 K. They say how a perfect crystal gives at first, and nothing of when it yields or breaks. Our DFT code, VASP or ABINIT gives the forces and stresses, and our own scripts fit the constants to them. Outside our DFT code they also relax the atoms, and they correct VASP's stress for its cutoff."}, "notes": ["VASP strained the relaxed crystal, in vdW-DF-cx."], "structure": {"cell": {"a": 9.291}, "sites": [["La", "2a", 0, 0, 0], ["Ru", "8c", 0.25, 0.25, 0.25], ["Sb", "24g", 0, 0.1584, 0.3406]], "relaxed_in": "vdW-DF-cx", "starting_structure": "a calculated one from the Materials Project"}, "values": {"bulk_modulus_in_GPa": 105, "shear_modulus_in_GPa": 52, "Young's_modulus_in_GPa": 135}, "notes_on_the_results": {"notes": ["Elastic constants in GPa (atoms relaxed under strains of about 2%): C₁₁ = 208, C₁₂ = 53.2, C₄₄ = 40.2.", "A polycrystal, by Hill's mean: bulk modulus 105 GPa, shear modulus 52.4 GPa, Young's modulus 135 GPa, Poisson's ratio 0.29."]}, "run_times": {"this_calculation": ["The learned potential PET-OMat, finite-difference Hessian to precondition DFT's relaxation, 2 runs (17 atoms): 12 to 13 s each on 4 vCPUs (AMD EPYC).", "VASP, vdW-DF-cx relaxation in a fixed cell for the elastic constants, 2 runs (17 atoms, 7×7×7 k-mesh): 36 min (3 steps) and 79 min (9 steps) on 32 vCPUs.", "Together these used 61 vCPU-hours."]}}